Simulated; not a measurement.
{"formula": "(NH4)2H2P2O6", "space_group": "Pccn", "property": "orbital make-up of the electronic states", "method": {"name": "r²SCAN+rVV10, with Löwdin's projections of the states", "program": "our DFT code", "known_error": "In our tests on 61 crystals, our DFT code and VASP agreed within 0.05 eV on a centre and 1 point on a share nine times in ten, but another choice of orbitals often changes a share by 10 to 60% of itself, and typically moves a centre by 0.1 eV, or by 0.3 for an early metal's d and 0.7 for a metal's p."}, "notes": ["Our DFT code projects the states on free atoms' orbitals, made orthogonal by Löwdin's method, and our own script averages over energy, so counts and shares are approximate.", "A shell's centre is the mean energy of the middle 80% of its filled states, over all its element's atoms, and its marks are the means around their 10% and 90% points. Its count includes its share of the bonds, so a formally empty shell has one too.", "What a shell has below the lowest energy that is counted, as in the 2s bands of N, O and F, is left out, so its count can be short.", "Energies are from the valence-band top, and states are counted down to −12 eV. A shell may have gaps between its marks, so its centre is a mean and needn't be a level. Weight in a distant band can pull a mark far out, and the centre too.", "The shares of the highest filled and the lowest empty state are means over any states that are degenerate with them. Those within 0.3 eV can differ, since a flatter band nearby can outweigh that state.", "The remaining notes are on the crystal's structure and ground state.", "In a crystal of molecules, the gap in r²SCAN+rVV10 was typically 35 to 45% narrower than by G₀W₀ in our tests."], "caution": "Some of these results are doubtful; see the notes after them.", "values": {"filled_shells": {"N 2p": {"electrons_per_atom": 4.2, "centre_eV": -7.02, "lower_mark_eV": -7.5, "upper_mark_eV": -4.4}, "H 1s": {"electrons_per_atom": 0.4, "centre_eV": -7.23, "lower_mark_eV": -8.2, "upper_mark_eV": -6.1}, "P 3p": {"electrons_per_atom": 1.5, "centre_eV": -5.27, "lower_mark_eV": -8.7, "upper_mark_eV": -1.8}, "O 2p": {"electrons_per_atom": 5.0, "centre_eV": -2.98, "lower_mark_eV": -7.1, "upper_mark_eV": -1.0}}, "shares_within_0.3_eV_of_the_valence_band_top_percent": {"O 2p": 70, "P 3p": 9, "N 2p": 3, "H 1s": 1, "the rest": 16}, "shares_within_0.3_eV_of_the_conduction_band_bottom_percent": {"H 1s": 44, "P 3p": 9, "O 2p": 5, "N 2p": 1, "the rest": 42}, "shares_of_the_highest_filled_state_percent": {"O 2p": 71, "P 3p": 10, "N 2p": 3, "H 1s": 1, "the rest": 15}, "shares_of_the_lowest_empty_state_percent": {"H 1s": 47, "P 3p": 8, "O 2p": 4, "N 2p": 1, "the rest": 40}}, "structure": {"cell": {"a": 7.058, "b": 11.42, "c": 9.263}, "sites": [["N", "8e", 0.2334, 0.0165, 0.0784], ["H", "8e", 0.016, 0.7336, 0.0998], ["H", "8e", 0.1429, 0.0853, 0.0543], ["H", "8e", 0.1412, 0.0502, 0.6214], ["H", "8e", 0.1697, 0.5361, 0.6554], ["H", "8e", 0.235, 0.5314, -0.0117], ["P", "8e", 0.0969, 0.7391, 0.8265], ["O", "8e", 0.0141, 0.6892, 0.196], ["O", "8e", 0.0233, 0.7008, 0.4617], ["O", "8e", 0.0627, 0.6085, 0.8143]], "relaxed_in": "r²SCAN+rVV10", "starting_structure": "a measured one from the Crystallography Open Database"}, "ground_state": {"method": "r²SCAN+rVV10", "program": "our DFT code", "energy_above_hull_meV_per_atom": 23, "magnetic_order": "none"}, "notes_on_the_results": {"notes": ["The rest of the states lies in shells that aren't named, such as most elements' outer s, or in no orbital, as between the atoms. At the conduction-band bottom it is so large that the named shells are a poor description."]}, "run_times": {"this_property": ["Our DFT code, r²SCAN+rVV10 single point with density of states (80 atoms, 36 k-points, 240-point k-mesh for the density of states): 3.0 min on 16 vCPUs (Intel Xeon)."]}}